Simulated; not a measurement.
{"formula": "MgGaBi", "space_group": "Pnma", "property": "band gap", "method": {"name": "HSE06, without phonons or spin–orbit coupling, but for the values that name the coupling", "program": "dft", "known_error": "In our tests HSE06 closed several narrow gaps, of up to 0.3 eV, and an optical one of 0.75 eV. A zero can also be false where the real crystal has a lower symmetry."}, "values": {"band_gap_eV": 0.0, "band_gap_with_spin_orbit_eV": 0.0}, "structure": {"cell": {"a": 7.76, "b": 4.826, "c": 8.148}, "sites": [["Mg", "4c", 0.12, 0.25, 0.0671], ["Ga", "4c", 0.0071, 0.25, 0.7056], ["Bi", "4c", 0.2282, 0.25, 0.4118]], "relaxed_in": "r²SCAN+rVV10", "starting_structure": "a calculated one from the Alexandria database"}, "ground_state": {"method": "r²SCAN+rVV10", "program": "dft", "energy_above_hull_meV_per_atom": 140, "band_gap_eV": 0.0, "band_gap_with_spin_orbit_eV": 0.0, "magnetic_order": "none"}, "notes_on_the_results": {"notes": ["When HSE06 is made self-consistent with spin–orbit coupling, there is still no gap."]}, "run_times": {"this_property": ["HSE06 single point with band energies (12 atoms, 54 k-points, bands at 9 k-points): 28 s on 16 vCPUs (AMD EPYC).", "r²SCAN+SOC single point with band energies (12 atoms, 90 k-points, with a search for the band edges over many further k-points): 12 s on 16 vCPUs (AMD EPYC).", "HSE06+SOC single point with band energies (12 atoms, 54 k-points, bands at 3 k-points): 1.9 min on 32 vCPUs (AMD EPYC).", "r²SCAN single point (12 atoms, 45 k-points): 10 s on 4 vCPUs (Intel Xeon).", "r²SCAN single point (12 atoms, 300 k-points): 7 s on 16 vCPUs (AMD EPYC).", "r²SCAN single point with band energies (12 atoms, 160 k-points, bands at 160 k-points): 18 s on 16 vCPUs (Intel Xeon).", "Together these used 78 vCPU-minutes."]}}